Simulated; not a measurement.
{"material": "TiNi₂Ga on 3C-SiC(001)", "family": "contacts to silicon carbide", "design": {"semiconductor": "3C-SiC", "face": "(001)", "contact": "TiNi2Ga"}, "name": "TiNi₂Ga on 3C-SiC(001)", "semiconductor": "3C-SiC", "semiconductor_face": "(001)", "contact": "TiNi2Ga", "contact_structure": "relaxed from COD 1522461", "contact_space_group": "Fm-3m", "spin": "none, so any magnetic order is left out", "terminating_element": null, "segregated_element": null, "method": "Periodic cells of alternating semiconductor and contact, each with two interfaces and its own orientation of the contact, which takes the strain. The learned potential PET-MAD chose each cell's endings and arrangement. Our DFT code then relaxed all but the semiconductor's middle in r²SCAN (PAW, 480 eV). A barrier joins r²SCAN's Fermi level to the bulk's HSE06 band edges through the electrostatic potential in that middle, with spin–orbit coupling in the valence edge. It and the interface energy are means of the cell's two interfaces. The interface energy is against the bulk semiconductor and the strained contact, whose strain energy is the learned potential's, at the chemical potentials given, which are in the middle of any range that is left free, and against the pure element for any added atoms. That with no reservoir has each cell at the potentials that favour it least, of those that the two crystals allow. A relaxation has settled once its forces are under 0.12 eV/Å and the next step promises under 0.03 eV, or once they are under 0.35 eV/Å and two steps have gained under 0.03 eV.", "check_against_measurements": {"summary": "This method failed its comparison with measurements on such contacts. Against 8 published barriers of cleanly laid or reacted contacts on bare 6H-SiC, it was 0.39 eV off (root mean square), and 0.18 eV too high on average. Seven more, on oxygen-covered 3C-SiC, were 0.71 eV too low. Over all 15, the difference between two contacts was 0.51 eV off, which is worse than the 0.41 eV of predicting none, and had the right sign in only 12 of 23 pairs that differ by 0.2 eV or more. Most compounds, and interface energies, are unchecked. The calculated gaps are 0.11 to 0.14 eV under the measured ones in Hara's thesis (Kyoto University). So these values are this method's, and aren't known to be a real contact's.", "properties": {}}, "notes": ["with one cell, the barrier is that of the arrangement found, and another search could give a different one", "every interface is clean and at 0 K; the search lets the outer 3 to 4 Å of each crystal mix, which for a reactive metal can take up most or all of the contact, as that may be only 11 Å thick", "the search is short and can miss the lowest arrangement, and the barriers have no image lowering or band bending", "the k-mesh is shifted to leave out the zone's centre, so states at a band's very edge aren't sampled; a negative barrier means that the Fermi level lies in the band, and its size is rough", "VASP supplied the band edges' small steps from the k-mesh to the true extrema, and the spin–orbit shift"], "electron_barrier_eV": 0.82, "hole_barrier_eV": 1.4, "hse06_band_gap_eV": 2.22, "interface_energy_J_per_m2": 1.04, "interface_energy_with_no_reservoir_J_per_m2": 1.97, "values_are": "means over the cells", "cells_without_a_result": 0, "barrier_standard_error_eV": 0.27, "barrier_standard_error_is": "from the 0.27 eV by which such a contact's cells usually scatter", "chemical_potentials_against_the_elements_eV": {"Si": -0.36, "C": -0.36, "Ti": -0.75, "Ni": -0.37, "Ga": -0.75}, "cells": [{"contact_face": "(100)", "contact_strains_percent": [5.6, 5.6], "area_angstrom2": 37.9, "formula": "C36Ga10Ni24Si40Ti10", "electron_barrier_eV": 0.82, "hole_barrier_eV": 1.4, "interface_energy_J_per_m2": 1.04, "k_mesh": [4, 4, 1], "largest_force_eV_per_angstrom": 0.04, "relaxation_settled": true, "thickest_mixed_layer_angstrom": 0.0, "contact_atoms": 44, "contact_atoms_over_3.6_angstrom_from_the_semiconductors": 28, "structure_from_the_learned_potential": {"lattice_angstrom": [[6.157, 0.0, 0.0], [0.0, 6.157, 0.0], [-3.075, -3.089, 36.37]], "species": ["Ni", "Ni", "Ni", "Ni", "Ti", "Ti", "Ga", "Ga", "Ni", "Ni", "Ni", "Ni", "Si", "Si", "Si", "Si", "C", "C", "C", "C", "Si", "Si", "Si", "Si", "C", "C", "C", "C", "Si", "Si", "Si", "Si", "C", "C", "C", "C", "Si", "Si", "Si", "Si", "C", "C", "C", "C", "Si", "Si", "Si", "Si", "C", "C", "C", "C", "Si", "Si", "Si", "Si", "C", "C", "C", "C", "Si", "Si", "Si", "Si", "C", "C", "C", "C", "Si", "Si", "Si", "Si", "C", "C", "C", "C", "Si", "Si", "Si", "Si", "C", "C", "C", "C", "Si", "Si", "Si", "Si", "Ni", "Ni", "Ni", "Ni", "Ga", "Ga", "Ti", "Ti", "Ni", "Ni", "Ni", "Ni", "Ti", "Ti", "Ga", "Ga", "Ni", "Ni", "Ni", "Ni", "Ti", "Ti", "Ga", "Ga", "Ni", "Ni", "Ni", "Ni", "Ti", "Ti", "Ga", "Ga"], "cartesian_positions_angstrom": [[0.003, 1.542, -14.682], [3.081, 4.621, -14.682], [6.159, 4.624, -14.683], [3.08, 1.545, -14.683], [4.619, 3.086, -13.258], [1.541, 6.164, -13.257], [4.62, 6.159, -13.258], [1.541, 3.081, -13.258], [6.153, 1.545, -12.077], [3.075, 4.623, -12.077], [3.086, 1.545, -12.077], [0.006, 4.623, -12.077], [1.539, 1.531, -10.378], [4.618, 4.609, -10.378], [1.54, 4.636, -10.375], [4.618, 1.558, -10.374], [1.538, 3.083, -9.268], [4.617, 0.004, -9.269], [4.617, 3.084, -9.242], [1.538, 0.005, -9.244], [3.076, 3.083, -8.174], [3.08, 0.004, -8.174], [0.002, 3.083, -8.173], [-0.003, 0.005, -8.175], [3.078, 1.543, -7.082], [-0.001, 1.543, -7.082], [3.078, 4.622, -7.081], [-0.001, 4.623, -7.081], [4.617, 4.619, -5.991], [4.617, 1.543, -5.992], [1.539, 4.621, -5.991], [1.539, 1.541, -5.992], [1.539, 0.003, -4.899], [1.539, 3.08, -4.899], [4.618, 0.003, -4.9], [4.618, 3.08, -4.898], [3.079, 3.079, -3.81], [3.079, 0.0, -3.81], [6.157, 3.079, -3.81], [6.157, 0.0, -3.81], [3.079, 4.618, -2.721], [3.079, 1.539, -2.721], [6.157, 4.618, -2.721], [6.157, 1.539, -2.721], [4.618, 1.539, -1.633], [4.618, 4.618, -1.633], [1.539, 1.539, -1.633], [1.539, 4.618, -1.633], [4.618, 3.079, -0.544], [4.618, 0.0, -0.544], [1.539, 3.079, -0.544], [1.539, 0.0, -0.544], [0.0, 0.0, 0.544], [0.0, 3.079, 0.544], [3.079, 0.0, 0.544], [3.079, 3.079, 0.544], [0.0, 1.539, 1.633], [0.0, 4.618, 1.633], [3.079, 1.539, 1.633], [3.079, 4.618, 1.633], [1.539, 4.618, 2.721], [1.539, 1.539, 2.721], [4.618, 4.618, 2.721], [4.618, 1.539, 2.721], [1.539, 0.0, 3.81], [1.539, 3.079, 3.81], [4.618, 0.0, 3.81], [4.618, 3.079, 3.81], [3.08, 3.076, 4.902], [3.078, -0.002, 4.902], [6.157, 3.076, 4.902], [6.158, -0.002, 4.902], [3.08, 4.616, 5.991], [6.158, 1.537, 5.992], [3.08, 1.536, 5.991], [6.158, 4.615, 5.992], [4.619, 4.616, 7.084], [1.541, 4.612, 7.084], [4.619, 1.533, 7.084], [1.541, 1.537, 7.084], [4.619, 3.074, 8.152], [1.54, 6.153, 8.152], [4.618, 6.153, 8.178], [1.539, 3.074, 8.178], [6.144, 3.075, 9.284], [3.093, 3.074, 9.283], [3.066, 6.154, 9.285], [0.014, 6.153, 9.284], [3.09, 1.535, 10.981], [3.08, 4.611, 10.981], [0.01, 4.611, 10.981], [6.158, 1.535, 10.981], [1.545, 3.07, 12.163], [4.624, 6.149, 12.162], [1.546, -0.002, 12.16], [4.625, 3.077, 12.162], [3.085, 1.536, 13.587], [0.008, 4.616, 13.587], [3.082, 4.61, 13.587], [0.005, 1.53, 13.587], [4.621, -0.005, 14.923], [1.543, 3.074, 14.924], [4.627, 3.074, 14.919], [1.548, 6.152, 14.919], [0.008, 4.613, 16.28], [3.087, 1.534, 16.28], [0.004, 1.534, 16.28], [3.083, 4.612, 16.28], [1.545, -0.003, 17.637], [4.624, 3.076, 17.637], [1.546, 3.072, 17.637], [4.625, 6.151, 17.637], [3.085, 4.611, 18.992], [0.007, 1.532, 18.992], [3.084, 1.536, 18.993], [0.006, 4.615, 18.993], [4.621, -0.003, 20.351], [1.543, 3.075, 20.351], [4.627, 3.072, 20.355], [1.548, 6.15, 20.355]]}, "structure_relaxed_in_r2scan": {"lattice_angstrom": [[6.157, 0.0, 0.0], [0.0, 6.157, 0.0], [-3.072, -3.088, 36.286]], "species": ["Ni", "Ni", "Ni", "Ni", "Ti", "Ti", "Ga", "Ga", "Ni", "Ni", "Ni", "Ni", "Si", "Si", "Si", "Si", "C", "C", "C", "C", "Si", "Si", "Si", "Si", "C", "C", "C", "C", "Si", "Si", "Si", "Si", "C", "C", "C", "C", "Si", "Si", "Si", "Si", "C", "C", "C", "C", "Si", "Si", "Si", "Si", "C", "C", "C", "C", "Si", "Si", "Si", "Si", "C", "C", "C", "C", "Si", "Si", "Si", "Si", "C", "C", "C", "C", "Si", "Si", "Si", "Si", "C", "C", "C", "C", "Si", "Si", "Si", "Si", "C", "C", "C", "C", "Si", "Si", "Si", "Si", "Ni", "Ni", "Ni", "Ni", "Ga", "Ga", "Ti", "Ti", "Ni", "Ni", "Ni", "Ni", "Ti", "Ti", "Ga", "Ga", "Ni", "Ni", "Ni", "Ni", "Ti", "Ti", "Ga", "Ga", "Ni", "Ni", "Ni", "Ni", "Ti", "Ti", "Ga", "Ga"], "cartesian_positions_angstrom": [[-0.004, 1.541, -14.641], [3.074, 4.619, -14.641], [6.161, 4.626, -14.642], [3.082, 1.548, -14.642], [4.62, 3.087, -13.25], [1.541, 6.166, -13.249], [4.617, 6.158, -13.242], [1.538, 3.08, -13.241], [6.153, 1.542, -12.068], [3.075, 4.621, -12.068], [3.084, 1.544, -12.068], [0.004, 4.623, -12.068], [1.539, 1.534, -10.379], [4.618, 4.613, -10.378], [1.539, 4.626, -10.375], [4.618, 1.547, -10.375], [1.54, 3.08, -9.28], [4.618, 0.001, -9.28], [4.618, 3.081, -9.264], [1.54, 0.002, -9.264], [3.078, 3.08, -8.181], [3.08, 0.001, -8.181], [0.002, 3.08, -8.181], [-0.001, 0.001, -8.181], [3.079, 1.54, -7.089], [-0.0, 1.541, -7.089], [3.078, 4.619, -7.089], [0.0, 4.619, -7.089], [4.618, 4.618, -5.996], [4.618, 1.541, -5.995], [1.539, 4.619, -5.995], [1.539, 1.539, -5.995], [1.539, 0.0, -4.903], [1.539, 3.079, -4.904], [4.618, 0.0, -4.904], [4.618, 3.079, -4.903], [3.079, 3.079, -3.81], [3.079, 0.0, -3.81], [6.157, 3.079, -3.81], [6.157, 0.0, -3.81], [3.079, 4.618, -2.721], [3.079, 1.539, -2.721], [6.157, 4.618, -2.721], [6.157, 1.539, -2.721], [4.618, 1.539, -1.633], [4.618, 4.618, -1.633], [1.539, 1.539, -1.633], [1.539, 4.618, -1.633], [4.618, 3.079, -0.544], [4.618, 0.0, -0.544], [1.539, 3.079, -0.544], [1.539, 0.0, -0.544], [0.0, 0.0, 0.544], [0.0, 3.079, 0.544], [3.079, 0.0, 0.544], [3.079, 3.079, 0.544], [0.0, 1.539, 1.633], [0.0, 4.618, 1.633], [3.079, 1.539, 1.633], [3.079, 4.618, 1.633], [1.539, 4.618, 2.721], [1.539, 1.539, 2.721], [4.618, 4.618, 2.721], [4.618, 1.539, 2.721], [1.539, 0.0, 3.81], [1.539, 3.079, 3.81], [4.618, 0.0, 3.81], [4.618, 3.079, 3.81], [3.079, 3.078, 4.904], [3.078, -0.001, 4.904], [6.157, 3.078, 4.904], [6.158, -0.001, 4.904], [3.078, 4.617, 5.999], [6.157, 1.538, 5.998], [3.079, 1.539, 5.999], [6.157, 4.617, 5.998], [4.618, 4.618, 7.092], [1.539, 4.615, 7.092], [4.618, 1.536, 7.092], [1.539, 1.539, 7.092], [4.618, 3.077, 8.176], [1.54, 6.156, 8.176], [4.618, 6.155, 8.192], [1.539, 3.077, 8.192], [6.151, 3.076, 9.292], [3.085, 3.076, 9.29], [3.072, 6.155, 9.292], [0.007, 6.155, 9.29], [3.088, 1.541, 10.984], [3.079, 4.611, 10.984], [0.01, 4.618, 10.984], [6.158, 1.534, 10.984], [1.542, 3.072, 12.163], [4.621, 6.15, 12.162], [1.549, -0.0, 12.17], [4.627, 3.079, 12.17], [3.09, 1.541, 13.564], [0.011, 4.62, 13.564], [3.079, 4.609, 13.564], [0.001, 1.53, 13.564], [4.62, -0.007, 14.903], [1.541, 3.072, 14.904], [4.628, 3.078, 14.896], [1.549, 6.156, 14.896], [0.01, 4.619, 16.257], [3.088, 1.54, 16.257], [0.002, 1.529, 16.257], [3.081, 4.608, 16.257], [1.549, -0.001, 17.607], [4.628, 3.077, 17.607], [1.542, 3.072, 17.607], [4.62, 6.15, 17.607], [3.082, 4.608, 18.958], [0.003, 1.53, 18.958], [3.088, 1.54, 18.958], [0.01, 4.618, 18.958], [4.62, -0.007, 20.309], [1.542, 3.072, 20.309], [4.627, 3.076, 20.317], [1.549, 6.155, 20.317]]}}], "notes_on_the_results": {"notes": ["the search could add or remove atoms at the chemical potentials given, as if from a reservoir, and the interface energy includes what that gained; had the two crystals been their only source, with pure elements left over, the same cells would give 1.97 J/m², or less if those elements reacted in turn"]}, "run_times": ["structure search with the learned potential PET-MAD, 2 runs (120 to 172 atoms): 551 to 954 s each on 16 vCPUs (AMD EPYC).", "r²SCAN relaxation in our DFT code (120 atoms): 71 s on 16 vCPUs (Intel Xeon).", "r²SCAN single point in our DFT code (120 atoms): 698 s on 16 vCPUs (Intel Xeon)."]}